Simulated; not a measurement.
{"formula": "AgZn", "space_group": "Cmcm", "property": "electric field gradients and quadrupole couplings", "method": {"name": "r²SCAN", "program": "dft", "known_error": "In our tests on 74 crystals, 83 quadrupole couplings of various elements lay typically 10% from the measured ones, and within 25% four times in five, though small ones can be far off."}, "notes": ["The gradients are for atoms at rest. Vzz is the tensor's principal value of largest size. A coupling is the size of eQVzz/h, for the isotope's tabulated quadrupole moment Q (Stone, IAEA, INDC(NDS)-0833, 2021)."], "caution": "Some of these results are doubtful; see the notes after them.", "structure": {"cell": {"a": 2.836, "b": 10.332, "c": 4.264}, "sites": [["Ag", "4c", 0, 0.1703, 0.25], ["Zn", "4c", 0, 0.4306, 0.25]], "relaxed_in": "r²SCAN", "starting_structure": "a calculated one from the Alexandria database"}, "values": {"sites": {"Ag": {"Vzz_1e21_V_per_m2": -3.38, "asymmetry": 0.15}, "Zn": {"Vzz_1e21_V_per_m2": 3.13, "asymmetry": 0.18, "Vzz_axis": "along a (towards a neighbouring Zn)", "isotope": "67Zn", "quadrupole_coupling_size_MHz": 9.25, "highest_NQR_line_MHz": 2.76}}}, "ground_state": {"method": "r²SCAN", "program": "dft", "energy_above_hull_meV_per_atom": 13, "magnetic_order": "none"}, "notes_on_the_results": {"notes": ["At Ag, a coarser mesh of k-points may change the gradient by up to a quarter, or by 0.04 × 10²¹ V/m² where it is small.", "The remaining notes are on the crystal's structure and ground state.", "The crystal's relaxation began in space group P2_1/m with 4 atoms in the primitive cell, and ended within 0.03 Å of the higher symmetry of space group Cmcm."]}, "run_times": {"this_property": ["r²SCAN single point with electric field gradients, 2 runs (4 atoms): 19 s (6,240 k-points) and 52 s (16,320 k-points) on 16 vCPUs (AMD EPYC)."]}}